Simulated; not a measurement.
{"formula": "YPd7Sb2", "space_group": "I4/mmm", "property": "orbital make-up of the electronic states", "method": {"name": "r²SCAN, with Löwdin's projections of the states", "program": "our DFT code", "known_error": "In our tests on 61 crystals, our DFT code and VASP agreed within 0.05 eV on a centre and 1 point on a share nine times in ten, but another choice of orbitals often changes a share by 10 to 60% of itself, and typically moves a centre by 0.1 eV, or by 0.3 for an early metal's d and 0.7 for a metal's p."}, "notes": ["Our DFT code projects the states on free atoms' orbitals, made orthogonal by Löwdin's method, and our own script averages over energy, so counts and shares are approximate.", "A shell's centre is the mean energy of the middle 80% of its filled states, over all its element's atoms, and its marks are the means around their 10% and 90% points. Its count includes its share of the bonds, so a formally empty shell has one too.", "Energies are from the Fermi level, and states are counted down to −12 eV, or −17 for Y 4d, Sb 5s and Sb 5p. A shell may have gaps between its marks, so its centre is a mean and needn't be a level. Weight in a distant band can pull a mark far out, and the centre too.", "Densities of states are of both spins, and are converged to about 5%, except beside narrow peaks and in dips. Those at the Fermi level are averaged over about 0.1 eV, so beside a steep edge they take in its tail.", "The rest of the states lies in shells that aren't named, such as most elements' outer s, or in no orbital, as between the atoms. Most metals' empty p shells aren't projected on, so their neighbours' counts and shares take in part of that weight.", "The d shell of Y is wide enough to take in part of the neighbours' states, so its weight in the filled states and at the Fermi level can be too high.", "These states are calculated without spin–orbit coupling, which would split Sb 5p."], "values": {"filled_shells": {"Y 4d": {"electrons_per_atom": 2.0, "centre_eV": -3.03, "lower_mark_eV": -4.8, "upper_mark_eV": -0.7}, "Pd 4d": {"electrons_per_atom": 9.3, "centre_eV": -3.19, "lower_mark_eV": -4.9, "upper_mark_eV": -1.8}, "Sb 5s": {"electrons_per_atom": 1.6, "centre_eV": -10.3, "lower_mark_eV": -11.3, "upper_mark_eV": -3.5}, "Sb 5p": {"electrons_per_atom": 3.3, "centre_eV": -4.27, "lower_mark_eV": -5.9, "upper_mark_eV": -0.8}}, "states_at_the_fermi_level_per_eV_per_atom": 0.41, "mean_states_per_eV_per_atom_in_ranges_from_the_fermi_level": {"−1.5 to 0 eV": 0.44, "−0.3 to 0 eV": 0.33, "0 to 0.3 eV": 0.42, "0 to 1.5 eV": 0.35}, "shares_at_the_fermi_level_percent": {"Pd 4d": 39, "Sb 5p": 29, "Y 4d": 10, "Sb 5s": 2, "the rest": 21}, "states_at_the_fermi_level_per_eV_per_atom_of_its_element": {"Y 4d": 0.39, "Pd 4d": 0.23, "Sb 5s": 0.039, "Sb 5p": 0.58}}, "structure": {"cell": {"a": 4.089, "c": 22.09}, "sites": [["Y", "2a", 0, 0, 0], ["Pd", "2b", 0, 0, 0.5], ["Pd", "4d", 0, 0.5, 0.25], ["Pd", "8g", 0, 0.5, 0.0938], ["Sb", "4e", 0, 0, 0.3298]], "relaxed_in": "r²SCAN", "starting_structure": "a calculated one from the Alexandria database"}, "ground_state": {"method": "r²SCAN", "program": "our DFT code", "energy_above_hull_meV_per_atom": 45, "magnetic_order": "none"}, "notes_on_the_results": {"notes": ["Within 1.5 eV of the Fermi level the density of states, per eV and atom and averaged over about 0.1 eV, is highest (0.83) at the lower end of that range. Within 1.5 eV of the Fermi level it is lowest (0.25) at +0.70 eV."]}, "run_times": {"this_property": ["Our DFT code, r²SCAN single point with density of states (10 atoms, 9×9×9 k-mesh, 16×16×16 k-mesh for the density of states): 35 s on 16 vCPUs (AMD EPYC)."]}}